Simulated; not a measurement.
{"formula": "Rb3Y2NpSe6", "space_group": "C2/m", "property": "magnetic ground state among collinear orders", "method": {"name": "r²SCAN+rVV10", "program": "dft", "known_error": "On compounds of Ce, Yb and the actinides in our tests, it told rightly whether a magnet has a net moment or is an antiferromagnet in 29 of 41, and gave moments to 30 of 43 that have no magnetic order."}, "notes": ["The moments are spins alone, and a site's is that within a sphere whose radius is about 0.4 of its atom's shortest bond.", "The values with spin–orbit coupling rest on a further run, with no atom moved and the spins started along c. All the others leave it out. A small change in an actinide's spin doesn't show that the coupling matters little.", "A partly filled 5f shell has several states in r²SCAN, and a calculation can end in one that is up to 0.1 eV per atom above the lowest, with another gap and another ranking of the magnetic orders.", "The moments on neptunium are the spins alone, without the orbital moment, which opposes the spin and is usually as large or larger. The real moments on neptunium, and their order, may be quite different, or they may vanish.", "r²SCAN puts the filled 5f levels of neptunium too high and the empty ones too low, so the real gap may be much wider than r²SCAN's.", "With spin–orbit coupling a gap in r²SCAN+rVV10 is usually too narrow, so it needn't be nearer the real one than the gap without.", "The nearest spins form triangles, whose three spins can't all be opposed. So a non-collinear order, which this search leaves out, may be lower."], "caution": "Some of these results are doubtful; see the notes after them.", "values": {"magnetic_order": "antiferromagnetic", "kind_of_order_is_decided_in_this_method": false, "net_moment_μB_per_formula_unit": 0.0, "site_moments_μB": {"Np": [3.74, -3.74]}, "with_spin_orbit": {"sizes_of_spin_moments_μB": {"Np": 3.58}}, "without_it_on_the_same_k_points": {"sizes_of_spin_moments_μB": {"Np": 3.74}}}, "structure": {"cell": {"a": 7.349, "b": 12.741, "c": 8.271, "beta": 107.29}, "sites": [["Rb", "2a", 0, 0, 0], ["Rb", "4g", 0, 0.3346, 0], ["Y", "4h", 0, 0.1671, 0.5], ["Np", "2d", 0, 0.5, 0.5], ["Se", "4i", 0.2266, 0, 0.6988], ["Se", "8j", 0.2361, 0.3298, 0.6992]], "relaxed_in": "r²SCAN+rVV10", "starting_structure": "a calculated one from the Alexandria database"}, "ground_state": {"method": "r²SCAN+rVV10", "program": "dft", "energy_above_hull_meV_per_atom": 2}, "notes_on_the_results": {"notes": ["The lowest orders lie so close that the rougher and the final runs rank them differently, so the kind of order isn't decided.", "By their coarse meshes of k-points, the list's energies can be several meV off.", "Spins are opposed in 2/3 of the Np–Np pairs at 7.35 Å and in all at 8.27 Å. With its spins parallel, the net moment is 4.00 μB per formula unit, which counts the spin outside the spheres too.", "This is the lowest state found from seven collinear starts. The list's distances and energies, per Np, are from rougher runs with fewer k-points, on the structure relaxed from parallel spins. With the two compared states relaxed and with the full k-points, this state lies 1.2 meV per Np below parallel spins. The order that is lowest in the list ends 0.4 meV per Np above this one. The list leaves out further states, from +5.8 up.", "The ground state's band edges weren't searched for again with spin–orbit coupling, so its gap with that may be too wide."]}}